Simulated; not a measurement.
{"material": "amorphous SiO₂/largely crystalline HfO₂ with an oxide layer of 75% V and 25% Sc", "family": "dipole layers between amorphous silica and largely crystalline hafnia", "design": {"dopant": "V", "codopant": "Sc", "share": 25}, "added_cations_1e14_per_cm2": {"Sc": 1.81, "V": 5.44}, "method": "Learned potentials made this structure. NEP89 quenched the two films, and PET-MAD relaxed them, and then, with every mass set to 25 u, melted the middle of the stack at 5000 K, held it at 3200 K for 4.5 ps, cooled it to 1400 K in 9 ps and then to 100 K, and relaxed it. r²SCAN at 500 eV (PAW, Γ point, dipole correction) then relaxed it for up to 12 steps, towards 0.12 eV/Å. Atoms tagged 0 stayed where the potentials put them, and those tagged 2 moved as one body. The undoped stacks' and crystalline oxides' values were calculated beforehand in the DFT code, with the same PAW files. A threshold shift is the vacuum step of a blank, which is the same stack with a layer of HfO₂, less this stack's.", "check_against_measurements": "This method missed its check: for six elements, differences between mean shifts were 0.32 V off, where 0.25 was allowed and predicting no change gives 0.44. That supports a large change's direction, and not its size. The other quantities are unchecked. Measured with Sc alone, in other stacks: −0.05 V for a whole film of its oxide, with fixed charge taken out (Adachi et al., ECS Transactions 11(4), 157, 2007). No measured shift was compared for V.", "limits": "There is no silicon channel, gate metal or fixed charge, and the layer was put at the interface by hand. The potentials have no explicit long-range electrostatics. PET-MAD's energies favour large dipoles more than r²SCAN's do, so it probably exaggerates differences between layers. The slab's free faces can set its gap. The melt's height is fixed by an assumed volume for each oxide, which the added thickness mostly repeats.", "note": "This is one small glass. Its step scatters from glass to glass by 0.6 to 1.2 V, depending on the layer, so only the mean of many is a prediction. A state's shares are as the DFT code divides it among the atoms, and another division would give other shares.", "zero_of_the_shifts": "The blank only adds HfO₂ to HfO₂, which should shift nothing, yet its vacuum step lies 0.26 ± 0.05 V from that of the stack with no layer, for an unknown cause. So the zero of these shifts is unsure by about that much, and those from the blank were mostly more negative than the measured ones. This layer's mean shift is negative from the blank and positive from the stack with no layer, so the calculation doesn't show which way it moves a threshold.", "threshold_shift_of_all_cells_V": {"mean": -0.127, "standard_error": 0.072, "cells": 121, "mean_from_the_stack_with_no_layer": 0.141}, "r2SCAN": {"vacuum_step_hafnia_less_silica_eV": -1.631, "slab_gap_eV": 1.206, "highest_filled_state_shares": {"O": 0.94, "Si": 0.01, "Hf": 0.02, "V": 0.01, "Sc": 0.02}, "lowest_empty_state_shares": {"O": 0.25, "Si": 0.0, "Hf": 0.01, "V": 0.73, "Sc": 0.01}, "threshold_shift_V": 0.13, "largest_force_left_eV_per_angstrom": 0.98, "dopants": {"Sc": {"effective_coordination_number": 4.02, "oxygen_bond_angstrom": 2.008, "share_of_its_oxygens_on_Si": 0.4, "share_of_its_oxygens_on_Hf": 0.2}, "V": {"effective_coordination_number": 3.87, "oxygen_bond_angstrom": 1.723, "share_of_its_oxygens_on_Si": 0.29, "share_of_its_oxygens_on_Hf": 0.29}}, "Si_O_Si_bridges": 43, "oxygens_on_one_Si": 10, "O_O_bonds": 0}, "structure_from_the_learned_potentials": {"cell_angstrom": [10.5, 10.5, 30.0], "elements": "O Si O O O O Si O O O Si O O O Si O O Si O Si O Si O O O Si O Si Si O Si Si O O O O Si O O O O O Si O O O O O Si Si Si Si O O O O O O O O Si O O Si Si Si O O Si O Si O O Hf O Hf Hf Hf Hf O Hf O Hf Hf O O Hf O Hf O Hf O Hf O O Hf O O O Hf O Hf O O O O O O O O O O Hf O O O O O O O O O O O Hf Hf Hf O Hf O O Hf O O O O Hf O Hf O Hf O O O O V O O V O O O V O O Sc V O V O O O O O V O O Sc O O", "tags": "01010000100110100100010101110100001000111101111011010101101111101001001111221122122112121211222211111221222112212122211112221221111212111222212111111111111111111111111111", "positions_angstrom": [[2.121, 7.28, 5.356], [6.175, 8.526, 10.102], [10.264, 1.556, 8.091], [5.926, 2.691, 13.098], [2.691, 8.242, 7.846], [8.355, 8.876, 6.911], [4.831, 10.38, 6.24], [0.05, 10.174, 6.131], [5.848, 0.961, 10.998], [6.27, 8.581, 8.479], [0.687, 0.964, 6.868], [6.179, 6.996, 10.63], [1.406, 2.581, 10.076], [10.127, 7.461, 5.728], [2.09, 6.356, 11.16], [0.096, 8.623, 8.143], [5.405, 4.219, 6.506], [5.085, 5.835, 10.291], [1.073, 3.748, 7.696], [0.381, 2.865, 8.851], [3.674, 9.359, 5.662], [8.975, 2.832, 10.814], [3.021, 3.514, 5.833], [5.358, 5.605, 15.006], [0.8, 4.905, 5.372], [2.666, 1.205, 13.506], [7.098, 5.036, 13.184], [6.72, 1.474, 13.83], [0.868, 6.426, 5.94], [2.151, 2.497, 12.678], [1.425, 3.586, 6.121], [3.498, 0.993, 8.463], [4.831, 1.484, 5.766], [4.603, 10.494, 7.832], [7.412, 9.387, 10.735], [6.742, 6.724, 6.749], [9.913, 8.779, 6.681], [4.023, 2.496, 8.065], [3.382, 0.774, 10.031], [1.564, 4.812, 11.403], [4.786, 9.155, 10.698], [7.627, 3.557, 11.219], [6.857, 8.356, 6.993], [3.587, 6.316, 10.545], [2.816, 6.096, 15.272], [9.566, 3.562, 9.494], [5.281, 4.562, 11.278], [1.055, 6.288, 7.559], [4.129, 5.703, 16.075], [6.439, 3.947, 12.203], [1.317, 7.613, 8.449], [6.757, 5.979, 14.411], [0.813, 2.128, 5.718], [3.256, 9.432, 15.556], [2.126, 0.716, 7.61], [3.652, 0.335, 12.534], [7.681, 0.667, 12.809], [6.137, 9.443, 5.997], [8.534, 1.292, 10.473], [1.285, 7.17, 9.992], [4.416, 0.175, 11.112], [10.15, 2.949, 11.944], [9.752, 7.624, 13.86], [5.452, 5.758, 7.12], [7.391, 0.43, 11.22], [3.242, 7.932, 6.328], [4.287, 6.706, 6.513], [1.96, 7.116, 12.545], [4.372, 2.923, 6.522], [5.309, 5.519, 8.726], [1.22, 3.246, 11.572], [5.706, 9.113, 16.321], [4.221, 4.527, 20.934], [7.893, 5.756, 19.23], [2.526, 3.39, 22.622], [4.277, 4.804, 23.108], [4.072, 5.715, 18.969], [9.56, 3.129, 20.504], [4.276, 10.052, 23.122], [6.031, 5.916, 22.828], [6.049, 8.454, 20.588], [9.525, 3.387, 22.626], [0.776, 4.802, 23.108], [2.513, 8.346, 20.455], [1.406, 0.279, 14.048], [2.526, 0.664, 22.826], [9.566, 8.36, 20.502], [4.275, 8.678, 24.594], [0.737, 0.464, 19.167], [7.772, 3.429, 24.581], [4.281, 0.613, 19.36], [7.433, 3.316, 17.436], [9.527, 2.136, 24.21], [2.526, 8.638, 22.638], [4.273, 3.432, 24.579], [0.778, 10.05, 23.122], [0.816, 1.952, 20.592], [7.67, 7.245, 20.605], [6.01, 1.753, 19.176], [0.729, 5.779, 19.246], [8.43, 8.899, 16.07], [7.778, 4.802, 23.112], [0.776, 6.236, 24.639], [7.762, 9.795, 21.013], [4.277, 0.993, 24.639], [6.024, 3.392, 22.624], [6.024, 8.64, 22.639], [0.763, 4.513, 20.955], [7.779, 4.587, 20.965], [0.777, 0.992, 24.64], [0.779, 3.431, 24.579], [3.498, 1.469, 14.922], [2.527, 7.383, 24.218], [6.015, 4.892, 19.121], [7.782, 6.236, 24.642], [9.526, 0.659, 22.831], [6.029, 0.665, 22.828], [0.766, 7.243, 20.81], [2.564, 9.824, 19.098], [7.811, 2.104, 20.849], [0.771, 9.764, 20.917], [9.528, 5.914, 22.824], [9.525, 8.636, 22.637], [4.276, 6.237, 24.638], [5.997, 3.303, 20.515], [7.775, 10.05, 23.124], [6.027, 2.14, 24.209], [9.574, 6.988, 18.965], [2.514, 3.152, 20.507], [4.528, 0.852, 17.135], [9.486, 1.765, 18.883], [2.527, 2.141, 24.208], [4.368, 9.778, 20.97], [2.525, 5.916, 22.823], [2.368, 6.974, 18.961], [0.177, 5.038, 14.469], [7.808, 0.661, 19.442], [7.777, 0.991, 24.644], [9.528, 7.382, 24.218], [0.777, 8.678, 24.594], [6.028, 7.385, 24.219], [4.465, 7.271, 20.302], [7.772, 8.676, 24.595], [6.167, 9.694, 18.94], [0.548, 5.337, 17.139], [1.517, 9.924, 15.62], [6.958, 7.57, 13.936], [9.742, 2.842, 16.271], [8.466, 7.66, 14.846], [2.66, 1.842, 18.743], [1.078, 0.32, 16.976], [4.514, 6.684, 17.295], [7.074, 9.053, 17.287], [8.053, 6.039, 15.465], [7.509, 2.094, 15.071], [3.168, 2.584, 16.842], [8.215, 2.158, 16.685], [0.84, 8.447, 15.629], [4.599, 10.49, 15.69], [4.195, 2.006, 20.807], [7.127, 7.52, 17.927], [9.466, 4.492, 19.054], [7.694, 0.496, 17.332], [2.436, 4.449, 18.978], [0.368, 4.207, 15.911], [5.723, 0.319, 14.393], [9.506, 9.767, 19.065], [1.266, 6.762, 14.307], [1.738, 3.255, 15.738], [4.118, 4.26, 16.882]]}, "structure_after_r2SCAN": {"cell_angstrom": [10.5, 10.5, 30.0], "elements": "O Si O O O O Si O O O Si O O O Si O O Si O Si O Si O O O Si O Si Si O Si Si O O O O Si O O O O O Si O O O O O Si Si Si Si O O O O O O O O Si O O Si Si Si O O Si O Si O O Hf O Hf Hf Hf Hf O Hf O Hf Hf O O Hf O Hf O Hf O Hf O O Hf O O O Hf O Hf O O O O O O O O O O Hf O O O O O O O O O O O Hf Hf Hf O Hf O O Hf O O O O Hf O Hf O Hf O O O O V O O V O O O V O O Sc V O V O O O O O V O O Sc O O", "tags": "01010000100110100100010101110100001000111101111011010101101111101001001111221122122112121211222211111221222112212122211112221221111212111222212111111111111111111111111111", "positions_angstrom": [[2.121, 7.28, 5.356], [6.213, 8.609, 10.092], [10.264, 1.556, 8.091], [6.275, 2.91, 13.107], [2.691, 8.242, 7.846], [8.355, 8.876, 6.911], [4.831, 10.38, 6.24], [0.05, 10.174, 6.131], [5.854, 1.107, 10.966], [6.27, 8.581, 8.479], [0.687, 0.964, 6.868], [6.221, 7.079, 10.621], [1.44, 2.638, 10.06], [10.127, 7.461, 5.728], [2.13, 6.464, 11.185], [0.096, 8.623, 8.143], [5.405, 4.219, 6.506], [5.134, 5.905, 10.286], [1.073, 3.748, 7.696], [0.381, 2.865, 8.851], [3.674, 9.359, 5.662], [9.044, 3.058, 10.876], [3.021, 3.514, 5.833], [5.263, 6.638, 14.777], [0.8, 4.905, 5.372], [2.801, 1.458, 13.505], [6.994, 5.446, 13.31], [7.01, 1.647, 13.796], [0.868, 6.426, 5.94], [2.302, 2.699, 12.619], [1.425, 3.586, 6.121], [3.498, 0.993, 8.463], [4.831, 1.484, 5.766], [4.603, 10.494, 7.832], [7.459, 9.543, 10.598], [6.742, 6.724, 6.749], [9.913, 8.779, 6.681], [4.023, 2.496, 8.065], [3.378, 0.784, 10.04], [1.588, 4.93, 11.378], [4.86, 9.255, 10.76], [7.92, 4.053, 11.39], [6.857, 8.356, 6.993], [3.649, 6.385, 10.617], [2.794, 6.879, 15.405], [9.618, 3.647, 9.491], [5.42, 4.655, 11.287], [1.055, 6.288, 7.559], [4.182, 6.298, 15.954], [6.618, 4.27, 12.285], [1.317, 7.613, 8.449], [6.698, 6.717, 14.208], [0.813, 2.128, 5.718], [3.369, 9.952, 15.787], [2.126, 0.716, 7.61], [3.79, 0.522, 12.598], [7.645, 0.58, 12.783], [6.137, 9.443, 5.997], [8.438, 1.58, 10.558], [1.327, 7.241, 10.001], [4.454, 0.281, 11.127], [10.26, 3.034, 11.962], [9.846, 8.428, 13.849], [5.452, 5.758, 7.12], [7.376, 0.547, 11.177], [3.242, 7.932, 6.328], [4.287, 6.706, 6.513], [1.965, 7.268, 12.546], [4.372, 2.923, 6.522], [5.309, 5.519, 8.726], [1.302, 3.36, 11.528], [5.728, 9.756, 16.673], [4.612, 5.501, 21.069], [8.254, 6.702, 19.424], [2.894, 4.365, 22.761], [4.645, 5.779, 23.247], [4.448, 6.701, 19.219], [9.927, 4.053, 20.654], [4.644, 11.026, 23.26], [6.399, 6.891, 22.966], [6.42, 9.463, 20.746], [9.893, 4.361, 22.765], [1.144, 5.776, 23.247], [2.873, 9.323, 20.609], [1.552, 0.566, 14.094], [2.894, 1.639, 22.964], [9.933, 9.305, 20.641], [4.643, 9.652, 24.732], [1.105, 1.411, 19.319], [8.14, 4.404, 24.72], [4.641, 1.565, 19.448], [6.857, 3.657, 16.571], [9.895, 3.11, 24.349], [2.894, 9.613, 22.777], [4.641, 4.407, 24.718], [1.146, 11.025, 23.26], [1.222, 2.91, 20.758], [8.017, 8.228, 20.75], [6.402, 2.698, 19.228], [1.111, 6.719, 19.36], [8.217, 9.752, 15.754], [8.146, 5.777, 23.25], [1.144, 7.211, 24.778], [8.124, 10.784, 21.135], [4.645, 1.968, 24.777], [6.392, 4.367, 22.763], [6.392, 9.614, 22.777], [1.14, 5.475, 21.055], [8.127, 5.552, 21.133], [1.145, 1.967, 24.779], [1.147, 4.405, 24.718], [3.589, 1.887, 14.898], [2.895, 8.358, 24.356], [6.417, 5.762, 19.201], [8.15, 7.211, 24.78], [9.894, 1.634, 22.969], [6.397, 1.639, 22.966], [1.146, 8.208, 20.937], [2.936, 10.759, 19.234], [8.152, 3.05, 20.95], [1.143, 10.727, 21.06], [9.896, 6.889, 22.962], [9.893, 9.61, 22.775], [4.644, 7.212, 24.776], [6.377, 4.219, 20.633], [8.143, 11.024, 23.262], [6.395, 3.115, 24.347], [9.946, 7.896, 19.137], [2.888, 4.106, 20.615], [4.684, 1.563, 17.211], [9.884, 2.657, 19.112], [2.895, 3.115, 24.346], [4.732, 10.777, 21.103], [2.893, 6.891, 22.962], [2.755, 7.943, 19.101], [0.164, 5.821, 14.685], [8.189, 1.587, 19.531], [8.145, 1.966, 24.782], [9.896, 8.357, 24.356], [1.145, 9.652, 24.732], [6.396, 8.36, 24.358], [4.845, 8.27, 20.456], [8.14, 9.651, 24.734], [6.488, 10.618, 19.055], [0.835, 6.079, 17.322], [1.653, 10.5, 15.805], [7.022, 8.164, 13.456], [9.47, 3.923, 16.527], [8.378, 8.488, 14.552], [2.974, 2.769, 18.83], [1.359, 1.084, 17.08], [4.743, 7.02, 17.291], [7.287, 9.899, 17.324], [7.955, 6.944, 15.302], [8.204, 2.157, 14.732], [3.232, 3.175, 16.707], [8.168, 2.792, 16.375], [0.849, 9.097, 15.915], [4.7, 11.069, 15.865], [4.578, 2.981, 20.876], [7.556, 8.436, 18.044], [9.758, 5.393, 19.201], [8.021, 1.25, 17.393], [2.879, 5.415, 19.088], [0.384, 4.986, 16.122], [5.942, 0.808, 14.662], [9.892, 10.672, 19.19], [1.299, 7.449, 14.347], [1.548, 3.78, 15.895], [4.204, 4.7, 16.224]]}, "run_times": ["melt and quench of 2 cells with the learned potential PET-MAD, 64 runs (170 atoms): 3,135 to 6,532 s each on 4 vCPUs (AMD EPYC).", "r²SCAN relaxation, 127 runs (170 atoms): 95 to 1,466 s each on 16 vCPUs (AMD EPYC, Intel Xeon).", "HSE06 single point, 4 runs (170 atoms): 606 to 835 s each on 16 vCPUs (AMD EPYC)."]}